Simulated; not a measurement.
{"material": "amorphous Hf₀.₆Nb₀.₄O₁.₆N₀.₄ on GaN", "family": "amorphous insulators on GaN and silicon carbide", "design": {"channel": "GaN", "host": "Hf", "guest": "Nb", "share": 0.4, "nitrogen": 0.2}, "what": "one periodic stack of amorphous Hf₀.₆Nb₀.₄O₁.₆N₀.₄ and GaN(0001), with two interfaces", "formula": "Ga120Hf21Nb14H18N136O62", "method": "Quenched from the melt with the learned potential PET-MAD, and partly relaxed in r²SCAN with the channel's inner planes held. The barriers use this stack's line-up, HSE06 edges for the channel, and dielectric-dependent PBE0 edges for the vibrating glass. The channel is two mirrored halves, whose backs are capped with hydrogen and face each other across a gap.", "check_against_measurements": {"summary": "Barriers for holes were compared with 18 photoemission values from three groups, mostly of simple oxides on GaN. A change of insulator within one group's values was 0.63 eV off, against 1.03 eV for predicting no change, but among the metal oxides alone it was hardly better than predicting no change. Barriers for electrons failed the same check (1.6 eV off, no better than no change), and oxynitrides, the interface's own dipole and the other properties are unchecked.", "properties": {"barrier for holes": {"bar": "missed, with an error in a change of 0.63 eV, where 0.5 was allowed and predicting no change gives 1.03", "least_change_taken_as_resolved": "0.65 eV"}}, "failed": {"barrier for electrons": "an error in a change of 1.63 eV, against a bar of 0.50 and 1.60 for predicting no change"}}, "known_limit": "Against 12 measured cases on GaN and SiC, ten of this method's conduction edges were within about 0.8 eV, as often high as low. MgO's was about 3 eV too low, and that of an oxide of Al and Ti 1.5 eV too high. So a change in the barrier for electrons between insulators was no better than predicting none.", "caveats": ["By our own rule, a cell is partly crystallised if its cations' strongest Bragg peak is over half a perfect crystal's. Glassy ones have 0.15 to 0.4 of it, and some lie between.", "The hybrid's gaps of these glasses can miss those of real films by about 2 eV either way. Silica's is 9.9 eV against a measured 8.9 (Afanas'ev and Stesmans, 2000), and MgO's barriers on GaN are 2.3 eV for holes and 0.1 for electrons, against a measured 1.2 and 2.8 (Supardan and colleagues, 2019)."], "against_photoemission": "This very pair wasn't compared. In the check's HfO₂ on GaN, the barrier for holes is 0.31 eV above the median of 2 series of measurements (whose values span 1.3 eV). Nitrogen moves the valence edge, and this design may miss by another amount.", "quench_ps": 13.8, "partly_crystallised": false, "strongest_bragg_peak_of_the_cations": 0.259, "barriers_ev": {"electrons": 0.46, "holes": 0.273}, "r2scan_gap_at_one_k_point_ev": 2.0, "largest_force_left_ev_angstrom": 0.077, "structure_from_learned_potential": {"lattice_angstrom": [[9.567, 5.524, 0.0], [-9.567, 5.524, 0.0], [0.0, 0.0, 44.748]], "sites_fractional": [["Ga", 0.0018, 0.5008, 0.6285], ["Ga", 0.1726, 0.8348, 0.6307], ["Ga", 0.0036, 0.0016, 0.6245], ["Ga", 0.1708, 0.3395, 0.6269], ["Ga", 0.3377, 0.6687, 0.626], ["Ga", 0.3376, 0.1724, 0.6242], ["Ga", 0.5058, 0.5023, 0.627], ["Ga", 0.6698, 0.8325, 0.6251], ["Ga", 0.5023, 0.0023, 0.6265], ["Ga", 0.6684, 0.3366, 0.6262], ["Ga", 0.8408, 0.6681, 0.6301], ["Ga", 0.8367, 0.167, 0.625], ["N", 0.1694, 0.6687, 0.6135], ["N", 0.3342, 0.0012, 0.6133], ["N", 0.1683, 0.1709, 0.612], ["N", 0.3389, 0.5014, 0.6123], ["N", 0.5049, 0.8373, 0.6126], ["N", 0.5044, 0.3372, 0.6113], ["N", 0.6735, 0.6676, 0.6128], ["N", 0.8356, 1.0, 0.6115], ["N", 0.6693, 0.1689, 0.6126], ["N", 0.8361, 0.5016, 0.6131], ["N", 0.0065, 0.8347, 0.6139], ["N", 0.0027, 0.3356, 0.613], ["Ga", 0.1666, 0.6671, 0.5697], ["Ga", 0.3324, 0.9989, 0.5693], ["Ga", 0.1668, 0.1677, 0.5685], ["Ga", 0.3343, 0.4999, 0.5689], ["Ga", 0.5005, 0.8338, 0.5688], ["Ga", 0.5011, 0.3345, 0.5683], ["Ga", 0.6681, 0.6662, 0.5692], ["Ga", 0.8335, 0.9999, 0.5682], ["Ga", 0.6667, 0.1671, 0.5688], ["Ga", 0.834, 0.5007, 0.5695], ["Ga", 0.0009, 0.8324, 0.5698], ["Ga", 0.0008, 0.3345, 0.5691], ["N", 0.0, 0.5, 0.5547], ["N", 0.1667, 0.8333, 0.5547], ["N", 0.0, 0.0, 0.5547], ["N", 0.1667, 0.3333, 0.5547], ["N", 0.3333, 0.6667, 0.5547], ["N", 0.3333, 0.1667, 0.5547], ["N", 0.5, 0.5, 0.5547], ["N", 0.6667, 0.8333, 0.5547], ["N", 0.5, 0.0, 0.5547], ["N", 0.6667, 0.3333, 0.5547], ["N", 0.8333, 0.6667, 0.5547], ["N", 0.8333, 0.1667, 0.5547], ["Ga", 0.0, 0.5, 0.5109], ["Ga", 0.1667, 0.8333, 0.5109], ["Ga", 0.0, 0.0, 0.5109], ["Ga", 0.1667, 0.3333, 0.5109], ["Ga", 0.3333, 0.6667, 0.5109], ["Ga", 0.3333, 0.1667, 0.5109], ["Ga", 0.5, 0.5, 0.5109], ["Ga", 0.6667, 0.8333, 0.5109], ["Ga", 0.5, 0.0, 0.5109], ["Ga", 0.6667, 0.3333, 0.5109], ["Ga", 0.8333, 0.6667, 0.5109], ["Ga", 0.8333, 0.1667, 0.5109], ["N", 0.1667, 0.6667, 0.4966], ["N", 0.3333, 1.0, 0.4966], ["N", 0.1667, 0.1667, 0.4966], ["N", 0.3333, 0.5, 0.4966], ["N", 0.5, 0.8333, 0.4966], ["N", 0.5, 0.3333, 0.4966], ["N", 0.6667, 0.6667, 0.4966], ["N", 0.8333, 1.0, 0.4966], ["N", 0.6667, 0.1667, 0.4966], ["N", 0.8333, 0.5, 0.4966], ["N", 0.0, 0.8333, 0.4966], ["N", 1.0, 0.3333, 0.4966], ["Ga", 0.1667, 0.6667, 0.4529], ["Ga", 0.3333, 1.0, 0.4529], ["Ga", 0.1667, 0.1667, 0.4529], ["Ga", 0.3333, 0.5, 0.4529], ["Ga", 0.5, 0.8333, 0.4529], ["Ga", 0.5, 0.3333, 0.4529], ["Ga", 0.6667, 0.6667, 0.4529], ["Ga", 0.8333, 1.0, 0.4529], ["Ga", 0.6667, 0.1667, 0.4529], ["Ga", 0.8333, 0.5, 0.4529], ["Ga", 0.0, 0.8333, 0.4529], ["Ga", 1.0, 0.3333, 0.4529], ["N", 0.0, 0.5, 0.4386], ["N", 0.1667, 0.8333, 0.4386], ["N", 0.0, 0.0, 0.4386], ["N", 0.1667, 0.3333, 0.4386], ["N", 0.3333, 0.6667, 0.4386], ["N", 0.3333, 0.1667, 0.4386], ["N", 0.5, 0.5, 0.4386], ["N", 0.6667, 0.8333, 0.4386], ["N", 0.5, 0.0, 0.4386], ["N", 0.6667, 0.3333, 0.4386], ["N", 0.8333, 0.6667, 0.4386], ["N", 0.8333, 0.1667, 0.4386], ["Ga", 0.0, 0.5, 0.3949], ["Ga", 0.1667, 0.8333, 0.3949], ["Ga", 0.0, 0.0, 0.3949], ["Ga", 0.1667, 0.3333, 0.3949], ["Ga", 0.3333, 0.6667, 0.3949], ["Ga", 0.3333, 0.1667, 0.3949], ["Ga", 0.5, 0.5, 0.3949], ["Ga", 0.6667, 0.8333, 0.3949], ["Ga", 0.5, 0.0, 0.3949], ["Ga", 0.6667, 0.3333, 0.3949], ["Ga", 0.8333, 0.6667, 0.3949], ["Ga", 0.8333, 0.1667, 0.3949], ["N", 0.1667, 0.6667, 0.3806], ["N", 0.3333, 1.0, 0.3806], ["N", 0.1667, 0.1667, 0.3806], ["N", 0.3333, 0.5, 0.3806], ["N", 0.5, 0.8333, 0.3806], ["N", 0.5, 0.3333, 0.3806], ["N", 0.6667, 0.6667, 0.3806], ["N", 0.8333, 1.0, 0.3806], ["N", 0.6667, 0.1667, 0.3806], ["N", 0.8333, 0.5, 0.3806], ["N", 0.0, 0.8333, 0.3806], ["N", 1.0, 0.3333, 0.3806], ["H", 0.3333, 1.0, 0.3578], ["H", 0.1667, 0.1667, 0.3578], ["H", 0.3333, 0.5, 0.3578], ["H", 0.5, 0.8333, 0.3578], ["H", 0.6667, 0.6667, 0.3578], ["H", 0.6667, 0.1667, 0.3578], ["H", 0.8333, 0.5, 0.3578], ["H", 0.0, 0.8333, 0.3578], ["H", 1.0, 0.3333, 0.3578], ["Ga", 0.0003, 0.5038, 0.0008], ["Ga", 0.1676, 0.8379, 0.9995], ["Ga", 0.9997, 0.9997, 0.9999], ["Ga", 0.1693, 0.3343, 0.9979], ["Ga", 0.3309, 0.6666, 0.0024], ["Ga", 0.3397, 0.1678, 0.0004], ["Ga", 0.4974, 0.4984, 0.9998], ["Ga", 0.6604, 0.8329, 0.0013], ["Ga", 0.4983, 0.9962, 0.0006], ["Ga", 0.6709, 0.3342, 0.9977], ["Ga", 0.8272, 0.6663, 0.0018], ["Ga", 0.8321, 0.1706, 0.0039], ["N", 0.165, 0.6702, 0.0147], ["N", 0.3324, 0.9998, 0.0148], ["N", 0.1686, 0.1674, 0.0129], ["N", 0.3321, 0.4987, 0.0146], ["N", 0.4961, 0.8314, 0.0162], ["N", 0.5056, 0.3357, 0.0139], ["N", 0.6616, 0.6667, 0.0147], ["N", 0.8327, 0.0006, 0.0149], ["N", 0.6625, 0.1662, 0.0148], ["N", 0.8334, 0.501, 0.0144], ["N", 0.9979, 0.8334, 0.0142], ["N", 0.0041, 0.3378, 0.0139], ["Ga", 0.1664, 0.6676, 0.0583], ["Ga", 0.333, 0.9998, 0.0581], ["Ga", 0.1671, 0.1671, 0.0573], ["Ga", 0.3334, 0.4994, 0.058], ["Ga", 0.4997, 0.8334, 0.0589], ["Ga", 0.5015, 0.3338, 0.0576], ["Ga", 0.6655, 0.6664, 0.0583], ["Ga", 0.8334, 0.9994, 0.0584], ["Ga", 0.6652, 0.1668, 0.0583], ["Ga", 0.833, 0.4994, 0.058], ["Ga", 0.0002, 0.8336, 0.0579], ["Ga", 0.0019, 0.3348, 0.0581], ["N", 0.0, 0.5, 0.0723], ["N", 0.1667, 0.8333, 0.0723], ["N", 0.0, 0.0, 0.0723], ["N", 0.1667, 0.3333, 0.0723], ["N", 0.3333, 0.6667, 0.0723], ["N", 0.3333, 0.1667, 0.0723], ["N", 0.5, 0.5, 0.0723], ["N", 0.6667, 0.8333, 0.0723], ["N", 0.5, 0.0, 0.0723], ["N", 0.6667, 0.3333, 0.0723], ["N", 0.8333, 0.6667, 0.0723], ["N", 0.8333, 0.1667, 0.0723], ["Ga", 0.0, 0.5, 0.1161], ["Ga", 0.1667, 0.8333, 0.1161], ["Ga", 0.0, 0.0, 0.1161], ["Ga", 0.1667, 0.3333, 0.1161], ["Ga", 0.3333, 0.6667, 0.1161], ["Ga", 0.3333, 0.1667, 0.1161], ["Ga", 0.5, 0.5, 0.1161], ["Ga", 0.6667, 0.8333, 0.1161], ["Ga", 0.5, 0.0, 0.1161], ["Ga", 0.6667, 0.3333, 0.1161], ["Ga", 0.8333, 0.6667, 0.1161], ["Ga", 0.8333, 0.1667, 0.1161], ["N", 0.1667, 0.6667, 0.1304], ["N", 0.3333, 1.0, 0.1304], ["N", 0.1667, 0.1667, 0.1304], ["N", 0.3333, 0.5, 0.1304], ["N", 0.5, 0.8333, 0.1304], ["N", 0.5, 0.3333, 0.1304], ["N", 0.6667, 0.6667, 0.1304], ["N", 0.8333, 1.0, 0.1304], ["N", 0.6667, 0.1667, 0.1304], ["N", 0.8333, 0.5, 0.1304], ["N", 0.0, 0.8333, 0.1304], ["N", 1.0, 0.3333, 0.1304], ["Ga", 0.1667, 0.6667, 0.1741], ["Ga", 0.3333, 1.0, 0.1741], ["Ga", 0.1667, 0.1667, 0.1741], ["Ga", 0.3333, 0.5, 0.1741], ["Ga", 0.5, 0.8333, 0.1741], ["Ga", 0.5, 0.3333, 0.1741], ["Ga", 0.6667, 0.6667, 0.1741], ["Ga", 0.8333, 1.0, 0.1741], ["Ga", 0.6667, 0.1667, 0.1741], ["Ga", 0.8333, 0.5, 0.1741], ["Ga", 0.0, 0.8333, 0.1741], ["Ga", 1.0, 0.3333, 0.1741], ["N", 0.0, 0.5, 0.1884], ["N", 0.1667, 0.8333, 0.1884], ["N", 0.0, 0.0, 0.1884], ["N", 0.1667, 0.3333, 0.1884], ["N", 0.3333, 0.6667, 0.1884], ["N", 0.3333, 0.1667, 0.1884], ["N", 0.5, 0.5, 0.1884], ["N", 0.6667, 0.8333, 0.1884], ["N", 0.5, 0.0, 0.1884], ["N", 0.6667, 0.3333, 0.1884], ["N", 0.8333, 0.6667, 0.1884], ["N", 0.8333, 0.1667, 0.1884], ["Ga", 0.0, 0.5, 0.2322], ["Ga", 0.1667, 0.8333, 0.2322], ["Ga", 0.0, 0.0, 0.2322], ["Ga", 0.1667, 0.3333, 0.2322], ["Ga", 0.3333, 0.6667, 0.2322], ["Ga", 0.3333, 0.1667, 0.2322], ["Ga", 0.5, 0.5, 0.2322], ["Ga", 0.6667, 0.8333, 0.2322], ["Ga", 0.5, 0.0, 0.2322], ["Ga", 0.6667, 0.3333, 0.2322], ["Ga", 0.8333, 0.6667, 0.2322], ["Ga", 0.8333, 0.1667, 0.2322], ["N", 0.1667, 0.6667, 0.2465], ["N", 0.3333, 1.0, 0.2465], ["N", 0.1667, 0.1667, 0.2465], ["N", 0.3333, 0.5, 0.2465], ["N", 0.5, 0.8333, 0.2465], ["N", 0.5, 0.3333, 0.2465], ["N", 0.6667, 0.6667, 0.2465], ["N", 0.8333, 1.0, 0.2465], ["N", 0.6667, 0.1667, 0.2465], ["N", 0.8333, 0.5, 0.2465], ["N", 0.0, 0.8333, 0.2465], ["N", 1.0, 0.3333, 0.2465], ["H", 0.3333, 1.0, 0.2693], ["H", 0.1667, 0.1667, 0.2693], ["H", 0.3333, 0.5, 0.2693], ["H", 0.5, 0.8333, 0.2693], ["H", 0.6667, 0.6667, 0.2693], ["H", 0.6667, 0.1667, 0.2693], ["H", 0.8333, 0.5, 0.2693], ["H", 0.0, 0.8333, 0.2693], ["H", 1.0, 0.3333, 0.2693], ["O", 0.7854, 0.3997, 0.8911], ["N", 0.553, 0.6588, 0.8343], ["Nb", 0.9711, 0.1801, 0.8828], ["Hf", 0.2783, 0.7292, 0.7543], ["N", 0.511, 0.1507, 0.7189], ["N", 0.6386, 0.6628, 0.7779], ["Nb", 0.4587, 0.4847, 0.7534], ["O", 0.7973, 0.3334, 0.7224], ["Hf", 0.2046, 0.2831, 0.7983], ["Hf", 0.3017, 0.5337, 0.6972], ["Hf", 0.8829, 0.6052, 0.8634], ["O", 0.749, 0.9681, 0.7731], ["Nb", 0.9775, 0.9094, 0.8296], ["O", 0.1016, 0.6755, 0.9049], ["O", 0.5889, 0.1838, 0.842], ["N", 0.6457, 0.8547, 0.9593], ["O", 0.7176, 0.3427, 0.9579], ["N", 0.8044, 0.0833, 0.9072], ["O", 0.8116, 0.6552, 0.9603], ["O", 0.3651, 0.1739, 0.9592], ["O", 0.1824, 0.2579, 0.8934], ["Hf", 0.3292, 0.2972, 0.9303], ["O", 0.6773, 0.4804, 0.8502], ["O", 0.2437, 0.8807, 0.7411], ["Hf", 0.1725, 0.1833, 0.6911], ["Hf", 0.95, 0.0302, 0.7578], ["Hf", 0.6003, 0.843, 0.7392], ["O", 0.9948, 0.0261, 0.8729], ["O", 0.9957, 0.3507, 0.9108], ["N", 0.0572, 0.5938, 0.8513], ["O", 0.8177, 0.1403, 0.6664], ["N", 0.8586, 0.6716, 0.6725], ["O", 0.5842, 0.7074, 0.9113], ["Hf", 0.3192, 0.089, 0.755], ["Nb", 0.8139, 0.0046, 0.9449], ["Hf", 0.7969, 0.1496, 0.8056], ["O", 0.534, 0.5056, 0.6686], ["O", 0.4327, 0.8516, 0.72], ["N", 0.0544, 0.8325, 0.8602], ["Nb", 0.8351, 0.9895, 0.6908], ["O", 0.3907, 0.2739, 0.8585], ["Hf", 0.4935, 0.3208, 0.6962], ["N", 0.1441, 0.0973, 0.8256], ["O", 0.8312, 0.1722, 0.9622], ["O", 0.8946, 0.3677, 0.8073], ["O", 0.3335, 0.8007, 0.8404], ["O", 0.7017, 0.8307, 0.667], ["N", 0.8001, 0.8532, 0.723], ["Nb", 0.2002, 0.7867, 0.8691], ["O", 0.641, 0.3144, 0.6677], ["O", 0.3347, 0.3609, 0.7126], ["O", 0.1722, 0.1394, 0.7639], ["Nb", 0.2227, 0.1202, 0.8668], ["O", 0.4628, 0.3012, 0.7515], ["O", 0.4991, 0.0144, 0.6683], ["O", 0.4653, 0.7828, 0.7764], ["O", 0.181, 0.3531, 0.669], ["O", 0.1737, 0.4119, 0.8246], ["Nb", 0.1594, 0.4843, 0.9345], ["O", 0.7026, 0.0235, 0.714], ["Hf", 0.4578, 0.7696, 0.9301], ["O", 0.1495, 0.8453, 0.9579], ["N", 0.4707, 0.9734, 0.959], ["N", 0.4931, 0.6358, 0.7235], ["O", 0.3641, 0.8651, 0.905], ["Nb", 0.6152, 0.803, 0.8082], ["Hf", 0.8428, 0.6784, 0.7707], ["O", 0.9988, 0.1309, 0.7174], ["O", 0.1855, 0.596, 0.7207], ["O", 0.8082, 0.9101, 0.8264], ["Nb", 0.4454, 0.0029, 0.8275], ["Nb", 0.597, 0.5275, 0.8149], ["O", 0.8984, 0.2001, 0.8484], ["O", 0.3402, 0.2081, 0.6647], ["O", 0.8682, 0.6908, 0.8202], ["O", 0.6737, 0.1776, 0.7785], ["Hf", 0.6929, 0.6591, 0.6941], ["O", 0.4918, 0.484, 0.9585], ["N", 0.3708, 0.0238, 0.7937], ["O", 0.2738, 0.1013, 0.91], ["O", 0.3638, 0.6639, 0.6657], ["O", 0.8412, 0.6613, 0.9045], ["O", 0.0185, 0.5292, 0.9579], ["O", 0.6105, 0.9732, 0.8223], ["O", 0.9832, 0.1866, 0.7862], ["Hf", 0.9917, 0.685, 0.9382], ["O", 0.2425, 0.0636, 0.7109], ["O", 0.6381, 0.4927, 0.7222], ["N", 0.1928, 0.8302, 0.6743], ["O", 0.7235, 0.4763, 0.7836], ["O", 0.9708, 0.9976, 0.9584], ["Hf", 0.6659, 0.3153, 0.7538], ["O", 0.3138, 0.6576, 0.961], ["Nb", 0.396, 0.0261, 0.9292], ["Hf", 0.7801, 0.2724, 0.9249], ["Hf", 0.6478, 0.5877, 0.9274], ["O", 0.2793, 0.4432, 0.7635], ["O", 0.9976, 0.5021, 0.6693], ["Hf", 0.0129, 0.6529, 0.6942], ["O", 0.3211, 0.0063, 0.8609], ["O", 0.0051, 0.0314, 0.6663], ["O", 0.568, 0.1631, 0.9099], ["O", 0.1385, 0.6364, 0.7864], ["O", 0.5186, 0.3995, 0.9081], ["O", 0.9369, 0.6583, 0.7358], ["O", 0.3048, 0.5782, 0.9089], ["Hf", 0.5811, 0.3003, 0.8741], ["Hf", 0.6887, 0.1873, 0.693], ["N", 0.4275, 0.3962, 0.8005], ["Nb", 0.351, 0.9505, 0.6986], ["Nb", 0.0712, 0.5022, 0.8171], ["N", 0.1944, 0.3554, 0.9549], ["O", 0.9694, 0.8862, 0.7827]]}, "structure_after_r2scan": {"lattice_angstrom": [[9.567, 5.524, 0.0], [-9.567, 5.524, 0.0], [0.0, 0.0, 44.748]], "sites_fractional": [["Ga", 0.0035, 0.5024, 0.6292], ["Ga", 0.1729, 0.835, 0.6301], ["Ga", 0.0027, 0.0007, 0.6246], ["Ga", 0.1705, 0.3396, 0.6274], ["Ga", 0.3377, 0.6674, 0.6271], ["Ga", 0.3359, 0.1727, 0.6233], ["Ga", 0.5074, 0.5007, 0.628], ["Ga", 0.6704, 0.8299, 0.6256], ["Ga", 0.5024, 0.0014, 0.6261], ["Ga", 0.6673, 0.3345, 0.6266], ["Ga", 0.842, 0.6678, 0.6305], ["Ga", 0.8366, 0.1655, 0.6254], ["N", 0.171, 0.6686, 0.6134], ["N", 0.3353, 0.0022, 0.6129], ["N", 0.1661, 0.1708, 0.6116], ["N", 0.34, 0.5009, 0.6131], ["N", 0.505, 0.8353, 0.6131], ["N", 0.5053, 0.3368, 0.6112], ["N", 0.6738, 0.6658, 0.6129], ["N", 0.8346, 0.9984, 0.6116], ["N", 0.6697, 0.1679, 0.6126], ["N", 0.8363, 0.4999, 0.6137], ["N", 0.0066, 0.8347, 0.6136], ["N", 0.0023, 0.3357, 0.6134], ["Ga", 0.1669, 0.667, 0.5698], ["Ga", 0.3326, 0.9991, 0.5692], ["Ga", 0.1661, 0.1677, 0.5684], ["Ga", 0.3346, 0.4999, 0.5694], ["Ga", 0.5005, 0.8333, 0.5691], ["Ga", 0.5015, 0.3349, 0.5684], ["Ga", 0.6681, 0.6658, 0.5695], ["Ga", 0.8332, 0.9996, 0.5684], ["Ga", 0.6669, 0.1672, 0.569], ["Ga", 0.8341, 0.5006, 0.57], ["Ga", 0.0008, 0.8324, 0.5698], ["Ga", 0.0007, 0.3346, 0.5695], ["N", 0.0, 0.5, 0.5547], ["N", 0.1667, 0.8333, 0.5547], ["N", 0.0, 0.0, 0.5547], ["N", 0.1667, 0.3333, 0.5547], ["N", 0.3333, 0.6667, 0.5547], ["N", 0.3333, 0.1667, 0.5547], ["N", 0.5, 0.5, 0.5547], ["N", 0.6667, 0.8333, 0.5547], ["N", 0.5, 0.0, 0.5547], ["N", 0.6667, 0.3333, 0.5547], ["N", 0.8333, 0.6667, 0.5547], ["N", 0.8333, 0.1667, 0.5547], ["Ga", 0.0, 0.5, 0.5109], ["Ga", 0.1667, 0.8333, 0.5109], ["Ga", 0.0, 0.0, 0.5109], ["Ga", 0.1667, 0.3333, 0.5109], ["Ga", 0.3333, 0.6667, 0.5109], ["Ga", 0.3333, 0.1667, 0.5109], ["Ga", 0.5, 0.5, 0.5109], ["Ga", 0.6667, 0.8333, 0.5109], ["Ga", 0.5, 0.0, 0.5109], ["Ga", 0.6667, 0.3333, 0.5109], ["Ga", 0.8333, 0.6667, 0.5109], ["Ga", 0.8333, 0.1667, 0.5109], ["N", 0.1667, 0.6667, 0.4966], ["N", 0.3333, 1.0, 0.4966], ["N", 0.1667, 0.1667, 0.4966], ["N", 0.3333, 0.5, 0.4966], ["N", 0.5, 0.8333, 0.4966], ["N", 0.5, 0.3333, 0.4966], ["N", 0.6667, 0.6667, 0.4966], ["N", 0.8333, 1.0, 0.4966], ["N", 0.6667, 0.1667, 0.4966], ["N", 0.8333, 0.5, 0.4966], ["N", 0.0, 0.8333, 0.4966], ["N", 1.0, 0.3333, 0.4966], ["Ga", 0.1667, 0.6667, 0.4529], ["Ga", 0.3333, 1.0, 0.4529], ["Ga", 0.1667, 0.1667, 0.4529], ["Ga", 0.3333, 0.5, 0.4529], ["Ga", 0.5, 0.8333, 0.4529], ["Ga", 0.5, 0.3333, 0.4529], ["Ga", 0.6667, 0.6667, 0.4529], ["Ga", 0.8333, 1.0, 0.4529], ["Ga", 0.6667, 0.1667, 0.4529], ["Ga", 0.8333, 0.5, 0.4529], ["Ga", 0.0, 0.8333, 0.4529], ["Ga", 1.0, 0.3333, 0.4529], ["N", 0.0, 0.5, 0.4386], ["N", 0.1667, 0.8333, 0.4386], ["N", 0.0, 0.0, 0.4386], ["N", 0.1667, 0.3333, 0.4386], ["N", 0.3333, 0.6667, 0.4386], ["N", 0.3333, 0.1667, 0.4386], ["N", 0.5, 0.5, 0.4386], ["N", 0.6667, 0.8333, 0.4386], ["N", 0.5, 0.0, 0.4386], ["N", 0.6667, 0.3333, 0.4386], ["N", 0.8333, 0.6667, 0.4386], ["N", 0.8333, 0.1667, 0.4386], ["Ga", 0.0, 0.5, 0.3949], ["Ga", 0.1667, 0.8333, 0.3949], ["Ga", 0.0, 0.0, 0.3949], ["Ga", 0.1667, 0.3333, 0.3949], ["Ga", 0.3333, 0.6667, 0.3949], ["Ga", 0.3333, 0.1667, 0.3949], ["Ga", 0.5, 0.5, 0.3949], ["Ga", 0.6667, 0.8333, 0.3949], ["Ga", 0.5, 0.0, 0.3949], ["Ga", 0.6667, 0.3333, 0.3949], ["Ga", 0.8333, 0.6667, 0.3949], ["Ga", 0.8333, 0.1667, 0.3949], ["N", 0.1667, 0.6667, 0.3806], ["N", 0.3333, 1.0, 0.3806], ["N", 0.1667, 0.1667, 0.3806], ["N", 0.3333, 0.5, 0.3806], ["N", 0.5, 0.8333, 0.3806], ["N", 0.5, 0.3333, 0.3806], ["N", 0.6667, 0.6667, 0.3806], ["N", 0.8333, 1.0, 0.3806], ["N", 0.6667, 0.1667, 0.3806], ["N", 0.8333, 0.5, 0.3806], ["N", 0.0, 0.8333, 0.3806], ["N", 1.0, 0.3333, 0.3806], ["H", 0.3333, 1.0, 0.3578], ["H", 0.1667, 0.1667, 0.3578], ["H", 0.3333, 0.5, 0.3578], ["H", 0.5, 0.8333, 0.3578], ["H", 0.6667, 0.6667, 0.3578], ["H", 0.6667, 0.1667, 0.3578], ["H", 0.8333, 0.5, 0.3578], ["H", 0.0, 0.8333, 0.3578], ["H", 1.0, 0.3333, 0.3578], ["Ga", 0.9979, 0.5023, 0.0009], ["Ga", 0.1654, 0.8365, 0.9987], ["Ga", 0.9966, 0.9984, 0.9995], ["Ga", 0.1664, 0.3325, 0.9976], ["Ga", 0.328, 0.6642, 0.0017], ["Ga", 0.3361, 0.166, 0.0], ["Ga", 0.494, 0.4954, 0.9997], ["Ga", 0.6561, 0.8297, 0.0007], ["Ga", 0.4959, 0.9951, 0.0005], ["Ga", 0.6679, 0.3326, 0.9971], ["Ga", 0.8241, 0.6641, 0.0015], ["Ga", 0.8291, 0.1689, 0.0033], ["N", 0.163, 0.6693, 0.0144], ["N", 0.3295, 0.9982, 0.0146], ["N", 0.1656, 0.1657, 0.0129], ["N", 0.3292, 0.497, 0.0145], ["N", 0.4928, 0.8295, 0.0159], ["N", 0.5028, 0.3331, 0.0137], ["N", 0.6588, 0.6645, 0.0146], ["N", 0.8293, 0.9988, 0.0144], ["N", 0.6605, 0.1654, 0.0147], ["N", 0.8305, 0.4989, 0.0143], ["N", 0.9958, 0.8319, 0.0137], ["N", 0.0011, 0.3358, 0.0137], ["Ga", 0.1664, 0.6678, 0.058], ["Ga", 0.3326, 0.9996, 0.0579], ["Ga", 0.1667, 0.1669, 0.0572], ["Ga", 0.3329, 0.4993, 0.0579], ["Ga", 0.4992, 0.8331, 0.0587], ["Ga", 0.5012, 0.3334, 0.0574], ["Ga", 0.6651, 0.6662, 0.0581], ["Ga", 0.8329, 0.9992, 0.0581], ["Ga", 0.6648, 0.1669, 0.0581], ["Ga", 0.8324, 0.4991, 0.0579], ["Ga", 0.0, 0.8334, 0.0576], ["Ga", 0.0015, 0.3344, 0.0579], ["N", 0.0, 0.5, 0.0723], ["N", 0.1667, 0.8333, 0.0723], ["N", 0.0, 0.0, 0.0723], ["N", 0.1667, 0.3333, 0.0723], ["N", 0.3333, 0.6667, 0.0723], ["N", 0.3333, 0.1667, 0.0723], ["N", 0.5, 0.5, 0.0723], ["N", 0.6667, 0.8333, 0.0723], ["N", 0.5, 0.0, 0.0723], ["N", 0.6667, 0.3333, 0.0723], ["N", 0.8333, 0.6667, 0.0723], ["N", 0.8333, 0.1667, 0.0723], ["Ga", 0.0, 0.5, 0.1161], ["Ga", 0.1667, 0.8333, 0.1161], ["Ga", 0.0, 0.0, 0.1161], ["Ga", 0.1667, 0.3333, 0.1161], ["Ga", 0.3333, 0.6667, 0.1161], ["Ga", 0.3333, 0.1667, 0.1161], ["Ga", 0.5, 0.5, 0.1161], ["Ga", 0.6667, 0.8333, 0.1161], ["Ga", 0.5, 0.0, 0.1161], ["Ga", 0.6667, 0.3333, 0.1161], ["Ga", 0.8333, 0.6667, 0.1161], ["Ga", 0.8333, 0.1667, 0.1161], ["N", 0.1667, 0.6667, 0.1304], ["N", 0.3333, 1.0, 0.1304], ["N", 0.1667, 0.1667, 0.1304], ["N", 0.3333, 0.5, 0.1304], ["N", 0.5, 0.8333, 0.1304], ["N", 0.5, 0.3333, 0.1304], ["N", 0.6667, 0.6667, 0.1304], ["N", 0.8333, 1.0, 0.1304], ["N", 0.6667, 0.1667, 0.1304], ["N", 0.8333, 0.5, 0.1304], ["N", 0.0, 0.8333, 0.1304], ["N", 1.0, 0.3333, 0.1304], ["Ga", 0.1667, 0.6667, 0.1741], ["Ga", 0.3333, 1.0, 0.1741], ["Ga", 0.1667, 0.1667, 0.1741], ["Ga", 0.3333, 0.5, 0.1741], ["Ga", 0.5, 0.8333, 0.1741], ["Ga", 0.5, 0.3333, 0.1741], ["Ga", 0.6667, 0.6667, 0.1741], ["Ga", 0.8333, 1.0, 0.1741], ["Ga", 0.6667, 0.1667, 0.1741], ["Ga", 0.8333, 0.5, 0.1741], ["Ga", 0.0, 0.8333, 0.1741], ["Ga", 1.0, 0.3333, 0.1741], ["N", 0.0, 0.5, 0.1884], ["N", 0.1667, 0.8333, 0.1884], ["N", 0.0, 0.0, 0.1884], ["N", 0.1667, 0.3333, 0.1884], ["N", 0.3333, 0.6667, 0.1884], ["N", 0.3333, 0.1667, 0.1884], ["N", 0.5, 0.5, 0.1884], ["N", 0.6667, 0.8333, 0.1884], ["N", 0.5, 0.0, 0.1884], ["N", 0.6667, 0.3333, 0.1884], ["N", 0.8333, 0.6667, 0.1884], ["N", 0.8333, 0.1667, 0.1884], ["Ga", 0.0, 0.5, 0.2322], ["Ga", 0.1667, 0.8333, 0.2322], ["Ga", 0.0, 0.0, 0.2322], ["Ga", 0.1667, 0.3333, 0.2322], ["Ga", 0.3333, 0.6667, 0.2322], ["Ga", 0.3333, 0.1667, 0.2322], ["Ga", 0.5, 0.5, 0.2322], ["Ga", 0.6667, 0.8333, 0.2322], ["Ga", 0.5, 0.0, 0.2322], ["Ga", 0.6667, 0.3333, 0.2322], ["Ga", 0.8333, 0.6667, 0.2322], ["Ga", 0.8333, 0.1667, 0.2322], ["N", 0.1667, 0.6667, 0.2465], ["N", 0.3333, 1.0, 0.2465], ["N", 0.1667, 0.1667, 0.2465], ["N", 0.3333, 0.5, 0.2465], ["N", 0.5, 0.8333, 0.2465], ["N", 0.5, 0.3333, 0.2465], ["N", 0.6667, 0.6667, 0.2465], ["N", 0.8333, 1.0, 0.2465], ["N", 0.6667, 0.1667, 0.2465], ["N", 0.8333, 0.5, 0.2465], ["N", 0.0, 0.8333, 0.2465], ["N", 1.0, 0.3333, 0.2465], ["H", 0.3333, 1.0, 0.2693], ["H", 0.1667, 0.1667, 0.2693], ["H", 0.3333, 0.5, 0.2693], ["H", 0.5, 0.8333, 0.2693], ["H", 0.6667, 0.6667, 0.2693], ["H", 0.6667, 0.1667, 0.2693], ["H", 0.8333, 0.5, 0.2693], ["H", 0.0, 0.8333, 0.2693], ["H", 1.0, 0.3333, 0.2693], ["O", 0.7668, 0.3781, 0.8889], ["N", 0.5272, 0.6379, 0.8344], ["Nb", 0.9545, 0.1672, 0.8831], ["Hf", 0.2734, 0.7568, 0.7588], ["N", 0.5141, 0.1454, 0.7189], ["N", 0.6259, 0.649, 0.7792], ["Nb", 0.4402, 0.4684, 0.7529], ["O", 0.7949, 0.3262, 0.7236], ["Hf", 0.188, 0.2654, 0.7986], ["Hf", 0.2868, 0.5357, 0.6997], ["Hf", 0.8656, 0.584, 0.8635], ["O", 0.7349, 0.9559, 0.774], ["Nb", 0.9568, 0.8902, 0.8306], ["O", 0.0886, 0.6582, 0.9049], ["O", 0.5549, 0.1657, 0.8386], ["N", 0.6361, 0.8452, 0.9587], ["O", 0.7049, 0.3386, 0.9565], ["N", 0.7852, 0.066, 0.9069], ["O", 0.8062, 0.6498, 0.9602], ["O", 0.3512, 0.1641, 0.9588], ["O", 0.1634, 0.2414, 0.8939], ["Hf", 0.3145, 0.2836, 0.9294], ["O", 0.6594, 0.4633, 0.8499], ["O", 0.2114, 0.874, 0.7355], ["Hf", 0.165, 0.1862, 0.6906], ["Hf", 0.9351, 0.0142, 0.7581], ["Hf", 0.5884, 0.8329, 0.7399], ["O", 0.9789, 0.0123, 0.8728], ["O", 0.9783, 0.3374, 0.9109], ["N", 0.044, 0.5814, 0.8504], ["O", 0.8158, 0.135, 0.6666], ["N", 0.8662, 0.6721, 0.6725], ["O", 0.5733, 0.6904, 0.9113], ["Hf", 0.3029, 0.0739, 0.7547], ["Nb", 0.8043, 0.9972, 0.945], ["Hf", 0.7812, 0.1346, 0.805], ["O", 0.5442, 0.5025, 0.6689], ["O", 0.4249, 0.8543, 0.7232], ["N", 0.0393, 0.8182, 0.8621], ["Nb", 0.8282, 0.9794, 0.6914], ["O", 0.367, 0.2534, 0.8585], ["Hf", 0.48, 0.3072, 0.696], ["N", 0.1274, 0.0761, 0.8255], ["O", 0.8175, 0.1647, 0.9617], ["O", 0.8818, 0.3543, 0.8067], ["O", 0.3229, 0.7851, 0.8404], ["O", 0.7033, 0.8207, 0.6671], ["N", 0.7903, 0.8452, 0.7241], ["Nb", 0.1848, 0.7696, 0.8688], ["O", 0.6349, 0.3051, 0.6679], ["O", 0.3285, 0.3617, 0.7122], ["O", 0.1555, 0.1183, 0.7642], ["Nb", 0.2002, 0.0969, 0.8671], ["O", 0.4465, 0.2828, 0.752], ["O", 0.4983, 0.0108, 0.6678], ["O", 0.4523, 0.7678, 0.7774], ["O", 0.1709, 0.3532, 0.6696], ["O", 0.1615, 0.4004, 0.8234], ["Nb", 0.1453, 0.4734, 0.9339], ["O", 0.6932, 0.0121, 0.7133], ["Hf", 0.4485, 0.7554, 0.9288], ["O", 0.1493, 0.8412, 0.9565], ["N", 0.465, 0.9703, 0.9592], ["N", 0.4805, 0.6266, 0.7246], ["O", 0.3505, 0.8507, 0.9051], ["Nb", 0.5963, 0.7845, 0.809], ["Hf", 0.8266, 0.6624, 0.7721], ["O", 0.9925, 0.1181, 0.718], ["O", 0.182, 0.6128, 0.7231], ["O", 0.7878, 0.89, 0.828], ["Nb", 0.4257, 0.9789, 0.8251], ["Nb", 0.5751, 0.5095, 0.815], ["O", 0.8832, 0.186, 0.8483], ["O", 0.3316, 0.2177, 0.6625], ["O", 0.8573, 0.6759, 0.8213], ["O", 0.6569, 0.1632, 0.7785], ["Hf", 0.7022, 0.6489, 0.696], ["O", 0.4836, 0.4748, 0.9587], ["N", 0.3432, 0.9614, 0.7877], ["O", 0.2589, 0.0846, 0.9097], ["O", 0.3575, 0.6599, 0.6672], ["O", 0.8282, 0.6407, 0.9047], ["O", 0.0132, 0.5253, 0.9582], ["O", 0.5946, 0.9596, 0.8228], ["O", 0.9687, 0.1723, 0.7861], ["Hf", 0.9845, 0.6779, 0.938], ["O", 0.2674, 0.0905, 0.7091], ["O", 0.6215, 0.4748, 0.723], ["N", 0.1976, 0.8369, 0.6729], ["O", 0.7075, 0.4614, 0.7842], ["O", 0.9656, 0.9961, 0.9582], ["Hf", 0.6552, 0.3044, 0.7533], ["O", 0.308, 0.6497, 0.9605], ["Nb", 0.3771, 0.0077, 0.9299], ["Hf", 0.7581, 0.2558, 0.9239], ["Hf", 0.6368, 0.5709, 0.9274], ["O", 0.2586, 0.4177, 0.7625], ["O", 0.0137, 0.5158, 0.6699], ["Hf", 0.0251, 0.6617, 0.6961], ["O", 0.3023, 0.9855, 0.8583], ["O", 0.0026, 0.0288, 0.6661], ["O", 0.5482, 0.1471, 0.9085], ["O", 0.1204, 0.6252, 0.7857], ["O", 0.5032, 0.3848, 0.9075], ["O", 0.9075, 0.6513, 0.7341], ["O", 0.2905, 0.5649, 0.9081], ["Hf", 0.5579, 0.2805, 0.8729], ["Hf", 0.6893, 0.1838, 0.6933], ["N", 0.4094, 0.3759, 0.7998], ["Nb", 0.3537, 0.9526, 0.6981], ["Nb", 0.0582, 0.4895, 0.8159], ["N", 0.1831, 0.3467, 0.9545], ["O", 0.9508, 0.8704, 0.7838]]}, "definitions": "The barrier for holes is the channel's valence edge less the insulator's, and that for electrons is the insulator's conduction edge less the channel's. By our own rule, the glass's valence edge passes over one filled level for every 20 anions, which in oxides usually puts it 0.2 to 0.7 eV under the highest, and with nitrogen can put it further. Its conduction edge passes over up to as many empty levels that are spread over fewer than ten atoms.", "run_times": ["r²SCAN and HSE06 on the channel's crystal (4 atoms): 11 s on 16 vCPUs (Intel Xeon).", "melt, quench and vibrations of the glass with PET-MAD, 6 runs (105 atoms): 1,153 to 2,369 s each on 4 vCPUs (AMD EPYC, Intel Xeon).", "r²SCAN relaxation of the glass in the DFT code, 6 runs (105 atoms): 283 to 1,343 s each on 16 vCPUs (AMD EPYC, Intel Xeon).", "levels of the glass in the DFT code, once with HSE06 and twice with dielectric-dependent PBE0, 6 runs (105 atoms): 607 to 931 s each on 16 vCPUs (Intel Xeon).", "melt and quench of the insulator on the channel with PET-MAD, 10 runs (281 atoms): 701 to 1,917 s each on 16 vCPUs (AMD EPYC, Intel Xeon).", "r²SCAN relaxation of the stack in the DFT code, 10 runs (371 atoms): 555 to 1,282 s each on 16 vCPUs (AMD EPYC, Intel Xeon)."]}